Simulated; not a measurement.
{"formula": "Mg3Sb2", "space_group": "P-3m1", "property": "the band gap in LAK, TASK, mTASK or HLE17, semilocal stand-ins for a hybrid", "method": {"name": "a meta-GGA made for gaps, starting from the crystal as relaxed in r²SCAN+rVV10", "program": "VASP 6.6.1", "settings": {"functional": "HLE17"}, "run_in": "HLE17", "in_general": "Each meta-GGA is self-consistent on the ground state's structure and magnetic order, without spin–orbit coupling. In our tests against measured gaps, mean errors for s–p semiconductors and wide-gap insulators were: TASK +0.1 and −0.5 eV, mTASK +0.4 and +0.5, LAK −0.2 and −2.4, HLE17 −0.3 and −1.7, and r²SCAN −0.6 and −2.5. All were low for oxides with empty d shells, and TASK averaged −0.7 in oxides and fluorides. VASP gives the levels, and our own scripts find the band edges. Any check in GPAW calls Libxc through a wrapper of our own for LAK and HLE17, and makes some of its PAW files afresh.", "caveats": ["HLE17's authors scaled its exchange and correlation empirically, partly to match semiconductors' measured band gaps, and this crystal may have been among those used."]}, "structure": {"cell": {"a": 4.554, "c": 7.216}, "sites": [["Mg", "1a", 0, 0, 0], ["Mg", "2d", "1/3", "2/3", 0.3666], ["Sb", "2d", "1/3", "2/3", 0.7721]], "relaxed_in": "r²SCAN+rVV10", "starting_structure": "a measured one from the Crystallography Open Database"}, "values": {"band_gap_in_HLE17_in_eV": 0.75, "excess_of_the_least_direct_gap_over_the_band_gap_in_HLE17_in_eV": 0.93}, "notes_on_the_results": {"notes": ["Band gap in HLE17, by VASP, on the structure that r²SCAN+rVV10 gave: 0.75 eV, indirect, from Γ to a point near k = (0.43, 0, 0.35). The least direct gap is 1.68 eV, at Γ. Here k is in the reciprocal axes of the conventional cell.", "Band gap in r²SCAN+rVV10 itself, by our DFT code in the ground state: 0.56 eV, indirect, from Γ to K."]}, "run_times": {"this_calculation": ["VASP, HLE17 ground state and band-edge search (5 atoms, 196 k-points): 92 s on 16 vCPUs (Intel Xeon)."]}}